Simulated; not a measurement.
{"title": "Si₂H₆(g) → SiH₃* + SiH₃*, at the two atoms of one dimer (bare Si and bare C) on otherwise H-covered Si(001)-2×1", "sort": "dissociative adsorption", "process": "epitaxy on Si from the vapour, or its doping, pretreatment or contamination", "equation": "Si₂H₆(g) → SiH₃* + SiH₃*", "surface": "H-covered Si(001)-2×1: rows of dimers, eight to a cell. Each dangling bond bears H, except at the reacting site. The site is the two atoms of one dimer (Si and C), which are bare. What it costs to uncover a site isn't counted. In the equation, * marks a group on the surface.", "molecules": ["disilane"], "series": [{"series": "dissociative adsorption, as the site's atoms change (reaction: Si₂H₆(g) → SiH₃* + SiH₃*; crystal: Si; face: (001)-2×1; cover of the other sites: H; site: the two atoms of one dimer)", "what_changes": "the site's atoms", "here": "at the two atoms of one dimer (bare Si and bare C)"}, {"series": "dissociative adsorption, as the reaction changes (crystal: Si; face: (001)-2×1; cover of the other sites: H; at the two atoms of one dimer (bare Si and bare C))", "what_changes": "the reaction", "here": "Si₂H₆(g) → SiH₃* + SiH₃*"}], "method": {"slab": "The slab has 7 atomic layers, and was built at the bulk's r²SCAN+rVV10 lattice constants. Its lowest two layers are held, as is the underside's ending of H. The top's reconstruction and cover were chosen, and weren't tested against others. For this record DFT relaxed all but the 64 held atoms of the slab's 158 (Si₁₁₁CH₄₆), in a periodic cell of 15.37 by 15.37 Å at 90° (2.36 nm²) that is 27.5 Å high.", "dft": "Plane-wave PAW DFT in our DFT code, with a cutoff of 510 eV (around which the plane waves fade out), the single k-point (0.25, 0.25), Gaussian smearing of 0.02 eV and a dipole correction. Each gas is one molecule in a box, at the same cutoff. Structures were converged on r²SCAN+rVV10's own forces, to 0.03 eV/Å unless a doubt says otherwise, by our optimiser, in which a learned potential only chooses the next point. Each energy is then a single point with a search for lower electronic states, magnetic ones included. The values in HSE06-D3(BJ), rev-vdW-DF2, RPBE and ωB97M-V are such single points on r²SCAN+rVV10's structures, and not those methods' own minima or saddles. RPBE has no dispersion term, so can put a state that dispersion binds, as it does a large adsorbed molecule, far too high.", "search": "Paths were searched with the potential PET-MAD (PET-MAD-S 1.6, learned from r²SCAN without spin), with D3(BJ) added. From 2 choices of reacting atoms it relaxed 97 poses with the bonds half made, tried to climb from 8 of them to saddles, and drove the bonds from 10 other starts, and found 11 paths, repeats included. The choices were of these sorts: SiH₃ goes to the Si atom and SiH₃ to the C atom; SiH₃ goes to the C atom and SiH₃ to the Si atom. 3 of the lowest paths were then tried in DFT. The record gives one that runs downhill from the gas if there is one, and otherwise the lowest, preferring those without side reactions. Each saddle has a negative curvature in DFT, and was followed down on both sides. A lower path, or another reaction altogether, may exist. Any barrier between the gas and the path's start wasn't searched for in DFT.", "clusters": "A value “on a cluster” is the slab's in ωB97M-V, plus the named method's less ωB97M-V's on CH18Si10, which is cut from each structure around the reacting atoms, with H on its 12 cut bonds. A gas is its own cluster. Those runs are our DFT code's, all-electron and scalar-relativistic, with the functionals in x2c-TZVPPall with added diffuse functions, and with no counterpoise correction. CCSD(T) is on restricted Hartree–Fock orbitals, with a frozen core and frozen natural orbitals, in x2c-TZVPPall, and MP2 adds the step to x2c-QZVPPall with diffuse functions, without extrapolating. Whatever the cluster leaves out, such as most of a molecule's binding by dispersion, stays the hybrid's. As a test of the cut, the change from r²SCAN+rVV10 to ωB97M-V in the barrier differs by 0.01 eV between cluster and slab, or 3% of that value.", "zero_point_terms": "They are harmonic, from the vibrations of 14 atoms at and around the reacting bonds, with all the others held. Each is for r²SCAN+rVV10's own states, and needn't suit a method whose value is between others.", "warnings": "The optimiser's points go through the program's interface for dynamics, which can warn of a trajectory's energy whenever the search jumps to an unrelated structure. A real change of electronic state at a given structure shows against its single point, and is then listed as a doubt."}, "known_errors": ["This sort of step missed our check against measurements. Against 3 measured activation energies of hydrides' and HCl's sticking on Si(001) and Ge(001), with zero-point terms added and the lowest of our mechanisms for each, r²SCAN+rVV10 was off by 0.33 eV on average (98% of their mean size), and too low in each. On the same structures the error was 0.26 eV (77%) in HSE06-D3(BJ), 0.21 eV (62%) in rev-vdW-DF2, 0.19 eV (57%) in RPBE. An apparent activation energy of sticking is only a rough measure of the saddle's energy from the gas.", "In 94 random steps of this kind, a second search with two to four times the tries found a path more than 0.1 eV lower, or one with no barrier, in 6, where barriers averaged 1.0 eV. Six slower ones hadn't ended, and neither search can find a mechanism that wasn't among its routes.", "On our structures, mostly of non-metals, VASP's single points repeated 133 of r²SCAN+rVV10's barriers to 0.008 eV on average (1% of their mean size), and 159 reaction energies to 0.012 eV (1%). A finer k-mesh moved such values by under 0.01 eV on average (under 1%), and by 0.17 eV at most.", "Energies are electronic ones, extrapolated to no smearing, with no zero-point, thermal or entropy terms and no spin–orbit coupling. They hold for this slab and coverage, and the slab's size wasn't varied for this case."], "reacting_bonds": {"site_and_mechanism": "SiH₃ goes to the Si atom and SiH₃ to the C atom", "bonds_to_form": ["Si159–Si11", "Si160–C12"], "bonds_to_break": ["Si159–Si160"]}, "outcome": "One saddle was found on the path.", "values": [{"quantity": "barrier", "definition": "The energy of the saddle less that of the path's start.", "eV": {"r²SCAN+rVV10": 0.49, "CCSD(T) on a cluster": 0.68, "HSE06-D3(BJ)": 0.41, "rev-vdW-DF2": 0.5, "RPBE": 0.57, "ωB97M-V": 0.58}, "agreement": "The slab's 4 methods with dispersion span 0.17 eV, or 35% of r²SCAN+rVV10's value.", "zero_point_term_to_add_eV": {"r²SCAN+rVV10": -0.05}}, {"quantity": "saddle's energy from the gas", "definition": "The energy of the saddle less that of the reactants apart. It's negative where the saddle lies below the gas's level.", "eV": {"r²SCAN+rVV10": 0.03, "CCSD(T) on a cluster": 0.12, "HSE06-D3(BJ)": -0.25, "rev-vdW-DF2": 0.03, "RPBE": 0.88, "ωB97M-V": -0.05}, "agreement": "The slab's 4 methods with dispersion lie on both sides of zero, and span 0.28 eV.", "zero_point_term_to_add_eV": {"r²SCAN+rVV10": -0.02}}, {"quantity": "reverse barrier", "definition": "The energy of the saddle less that of the path's end.", "eV": {"r²SCAN+rVV10": 2.65, "CCSD(T) on a cluster": 2.87, "HSE06-D3(BJ)": 2.68, "rev-vdW-DF2": 2.52, "RPBE": 2.52, "ωB97M-V": 2.82}, "agreement": "The slab's 4 methods with dispersion span 0.30 eV, or 11% of r²SCAN+rVV10's value.", "zero_point_term_to_add_eV": {"r²SCAN+rVV10": -0.08}}, {"quantity": "largest rise", "definition": "Each method's own largest rise from one state to a later one, between the reactants and the products, among the states that it calculated. In r²SCAN+rVV10 it's from the path's start to the saddle.", "eV": {"r²SCAN+rVV10": 0.49, "CCSD(T) on a cluster": 0.68, "HSE06-D3(BJ)": 0.41, "rev-vdW-DF2": 0.5, "RPBE": 0.88, "ωB97M-V": 0.58}, "agreement": "The slab's 4 methods with dispersion span 0.17 eV, or 35% of r²SCAN+rVV10's value.", "zero_point_term_to_add_eV": {"r²SCAN+rVV10": -0.05}}, {"quantity": "adsorption energy", "definition": "The energy of the path's start less that of the reactants apart. It's negative where the gas binds, before it reacts. Only places near the reacting sites were searched.", "eV": {"r²SCAN+rVV10": -0.45, "CCSD(T) on a cluster": -0.56, "HSE06-D3(BJ)": -0.66, "rev-vdW-DF2": -0.46, "RPBE": 0.31, "ωB97M-V": -0.63}, "agreement": "The slab's 4 methods with dispersion agree on the sign, and span 0.21 eV, or 47% of r²SCAN+rVV10's value. RPBE, without dispersion, has the opposite sign to r²SCAN+rVV10.", "zero_point_term_to_add_eV": {"r²SCAN+rVV10": 0.03}}, {"quantity": "reaction energy", "definition": "The energy of the path's end less that of the reactants apart. It's negative where the step releases energy. The product is the minimum in which this path ends, and may not be the lowest.", "eV": {"r²SCAN+rVV10": -2.61, "CCSD(T) on a cluster": -2.75, "HSE06-D3(BJ)": -2.93, "rev-vdW-DF2": -2.49, "RPBE": -1.64, "ωB97M-V": -2.87}, "agreement": "The slab's 4 methods with dispersion agree on the sign, and span 0.44 eV, or 17% of r²SCAN+rVV10's value. RPBE, without dispersion, has the same sign as r²SCAN+rVV10.", "zero_point_term_to_add_eV": {"r²SCAN+rVV10": 0.06}}], "rate_constants": {"about": "log₁₀ of rates in s⁻¹ over one saddle at one site, by harmonic transition-state theory. Each takes its method's energies, and r²SCAN+rVV10's quantum vibrations of the atoms that the zero-point terms cover, with those under 50 cm⁻¹ raised to that. The spread is that of the methods with dispersion. It isn't the whole error, since tunnelling, other paths, anharmonic motion and the other atoms' entropy are left out. None is given where a barrier is too low for the theory, or from a molecule that the method binds by under 3kT. They haven't been checked against measurements, and aren't rates of growth or etching.", "tables": [{"of": "From the gas over the saddle. It's for a free site and an ideal gas at 1 Torr, and holds while adsorbed molecules mostly desorb again. None is given where they would mostly fill the site.", "rates": [{"celsius": 400, "log10_per_second": {"r²SCAN+rVV10": 0.9, "CCSD(T) on a cluster": 0.3, "HSE06-D3(BJ)": 3.1, "rev-vdW-DF2": 1.0, "RPBE": -5.4, "ωB97M-V": 1.5}, "spread_in_decades": 2.8}, {"celsius": 600, "log10_per_second": {"r²SCAN+rVV10": 1.1, "CCSD(T) on a cluster": 0.6, "HSE06-D3(BJ)": 2.8, "rev-vdW-DF2": 1.1, "RPBE": -3.7, "ωB97M-V": 1.6}, "spread_in_decades": 2.2}, {"celsius": 800, "log10_per_second": {"r²SCAN+rVV10": 1.3, "CCSD(T) on a cluster": 0.9, "HSE06-D3(BJ)": 2.6, "rev-vdW-DF2": 1.3, "RPBE": -2.7, "ωB97M-V": 1.7}, "spread_in_decades": 1.7}, {"celsius": 1000, "log10_per_second": {"r²SCAN+rVV10": 1.4, "CCSD(T) on a cluster": 1.1, "HSE06-D3(BJ)": 2.5, "rev-vdW-DF2": 1.4, "RPBE": -1.9, "ωB97M-V": 1.7}, "spread_in_decades": 1.4}]}, {"of": "From the path's start over the saddle. The molecule can desorb instead, so this doesn't rank gases by how readily they react.", "rates": [{"celsius": 400, "log10_per_second": {"r²SCAN+rVV10": 8.4, "CCSD(T) on a cluster": 7.0, "HSE06-D3(BJ)": 9.0, "rev-vdW-DF2": 8.4, "RPBE": null, "ωB97M-V": 7.7}, "spread_in_decades": 2.0}, {"celsius": 600, "log10_per_second": {"r²SCAN+rVV10": 9.2, "CCSD(T) on a cluster": 8.1, "HSE06-D3(BJ)": 9.6, "rev-vdW-DF2": 9.1, "RPBE": null, "ωB97M-V": 8.6}, "spread_in_decades": 1.5}, {"celsius": 800, "log10_per_second": {"r²SCAN+rVV10": 9.7, "CCSD(T) on a cluster": 8.8, "HSE06-D3(BJ)": 10.0, "rev-vdW-DF2": 9.6, "RPBE": null, "ωB97M-V": 9.2}, "spread_in_decades": 1.2}, {"celsius": 1000, "log10_per_second": {"r²SCAN+rVV10": 10.0, "CCSD(T) on a cluster": 9.2, "HSE06-D3(BJ)": 10.3, "rev-vdW-DF2": 9.9, "RPBE": null, "ωB97M-V": 9.6}, "spread_in_decades": 1.1}]}, {"of": "Backwards from the path's end over the saddle.", "rates": [{"celsius": 400, "log10_per_second": {"r²SCAN+rVV10": -6.9, "CCSD(T) on a cluster": -8.6, "HSE06-D3(BJ)": -7.1, "rev-vdW-DF2": -6.0, "RPBE": -6.0, "ωB97M-V": -8.3}, "spread_in_decades": 2.6}, {"celsius": 600, "log10_per_second": {"r²SCAN+rVV10": -2.5, "CCSD(T) on a cluster": -3.8, "HSE06-D3(BJ)": -2.7, "rev-vdW-DF2": -1.8, "RPBE": -1.8, "ωB97M-V": -3.5}, "spread_in_decades": 2.0}, {"celsius": 800, "log10_per_second": {"r²SCAN+rVV10": 0.3, "CCSD(T) on a cluster": -0.7, "HSE06-D3(BJ)": 0.1, "rev-vdW-DF2": 0.9, "RPBE": 0.9, "ωB97M-V": -0.6}, "spread_in_decades": 1.6}, {"celsius": 1000, "log10_per_second": {"r²SCAN+rVV10": 2.2, "CCSD(T) on a cluster": 1.3, "HSE06-D3(BJ)": 2.1, "rev-vdW-DF2": 2.7, "RPBE": 2.7, "ωB97M-V": 1.5}, "spread_in_decades": 1.4}]}]}, "states": {"about": "All of these are r²SCAN+rVV10's, unless a key names another method. An atom's number is its place in the cell, and a bonded neighbour is any atom within about 1.3 times the sum of the covalent radii, which at a saddle can be a mere contact. Energies count from the surface before the step, with any arriving gas far away. An imaginary wavenumber is from DFT's curvature along a direction that the optimiser's model gave, so its size is a lower limit. Stiff vibrations are the harmonic ones above 1300 cm⁻¹, of the atoms around the reacting bonds alone. Bader's charges are left out where their basins were doubtful, and on a slab with covalent bonds between like atoms, where their signs can mislead. Löwdin's are on another scale, and are too positive by the electrons that their orbitals miss, as their mean shows. A slab's gap and edges are those of the whole thin slab at its k-points, surface states and underside included, so they aren't the material's own. Those points omit Γ, so they can overstate even the slab's gap, and serve only to compare states. Where a molecule has no bound empty level, its LUMO is a state of its box. The dipole is the whole cell's, and is positive where its positive end is on top.", "in_order": [{"state": "the surface before the step", "is": "a minimum", "bonded_neighbours_Å": {"Si11": "C12 1.79, Si23 2.34, Si27 2.34", "C12": "Si11 1.79, Si28 1.89, Si24 1.89"}, "loewdin_charges_e": {"Si11": 0.46, "C12": -0.83, "mean of all atoms": 0.04}, "gap_eV": {"r²SCAN+rVV10": 1.52, "HSE06-D3(BJ)": 1.97}, "band_edges_from_the_vacuum_eV": {"r²SCAN+rVV10": {"highest_filled": -5.18, "lowest_empty": -3.67}, "HSE06-D3(BJ)": {"highest_filled": -5.4, "lowest_empty": -3.43}}, "dipole_e_Å": 0.22}, {"state": "the arriving gas", "is": "a molecule of Si₂H₆", "lengths_Å": {"Si159–Si160": 2.34}, "stiff_vibrations_per_cm": [2209, 2214, 2215, 2216, 2224, 2225], "bonded_neighbours_Å": {"Si159": "H164 1.48, H165 1.48, H166 1.48, Si160 2.34", "Si160": "H163 1.48, H162 1.48, H161 1.48, Si159 2.34"}, "loewdin_charges_e": {"Si159": 0.4, "Si160": 0.4, "mean of all atoms": 0.05}, "homo_lumo_gap_eV": {"r²SCAN+rVV10": 7.19, "HSE06-D3(BJ)": 7.45}}, {"state": "the path's start", "is": "a minimum", "energy_eV": -0.45, "lengths_Å": {"Si159–Si11": 3.7, "Si160–C12": 3.35, "Si159–Si160": 2.35}, "stiff_vibrations_per_cm": [2184, 2189, 2191, 2195, 2198, 2202], "bonded_neighbours_Å": {"Si11": "C12 1.79, Si23 2.33, Si27 2.33", "C12": "Si11 1.79, Si28 1.89, Si24 1.89", "Si159": "H165 1.49, H164 1.49, H166 1.49, Si160 2.35", "Si160": "H162 1.49, H161 1.49, H163 1.49, Si159 2.35"}, "loewdin_charges_e": {"Si11": 0.48, "C12": -0.85, "Si159": 0.39, "Si160": 0.38, "mean of all atoms": 0.04}, "gap_eV": {"r²SCAN+rVV10": 1.53, "HSE06-D3(BJ)": 2.0}, "dipole_e_Å": 0.21}, {"state": "the saddle", "is": "a saddle", "energy_eV": 0.03, "lengths_Å": {"Si159–Si11": 2.89, "Si160–C12": 2.14, "Si159–Si160": 2.41}, "angles_deg": {"Si160–Si159–Si11": 81, "Si159–Si160–C12": 84}, "imaginary_wavenumber_per_cm": 237, "stiff_vibrations_per_cm": [1610, 1852, 1947, 2135, 2173, 2184], "bonded_neighbours_Å": {"Si11": "H164 1.67, C12 1.91, Si27 2.37, Si23 2.37, Si159 2.89", "C12": "Si11 1.91, Si24 1.93, Si28 1.94, Si160 2.14", "Si159": "H165 1.49, H166 1.50, H164 1.64, Si160 2.41, Si11 2.89", "Si160": "H161 1.49, H163 1.53, H162 1.53, C12 2.14, Si159 2.41"}, "loewdin_charges_e": {"Si11": 0.52, "C12": -0.9, "Si159": 0.41, "Si160": 0.49, "mean of all atoms": 0.04}, "gap_eV": {"r²SCAN+rVV10": 1.6, "HSE06-D3(BJ)": 2.09}, "dipole_e_Å": 0.18, "other_bonds_since_the_reactants": "Si11–H164 formed"}, {"state": "the path's end", "is": "a minimum", "energy_eV": -2.61, "lengths_Å": {"Si159–Si11": 2.34, "Si160–C12": 1.88, "Si159–Si160": 3.62}, "stiff_vibrations_per_cm": [2189, 2194, 2205, 2209, 2214, 2219], "bonded_neighbours_Å": {"Si11": "C12 1.99, Si159 2.34, Si23 2.39, Si27 2.39", "C12": "Si160 1.88, Si28 1.97, Si24 1.97, Si11 1.99", "Si159": "H165 1.49, H166 1.49, H164 1.49, Si11 2.34", "Si160": "H162 1.49, H161 1.49, H163 1.49, C12 1.88"}, "loewdin_charges_e": {"Si11": 0.29, "C12": -0.86, "Si159": 0.38, "Si160": 0.67, "mean of all atoms": 0.04}, "gap_eV": {"r²SCAN+rVV10": 1.9, "HSE06-D3(BJ)": 2.36}, "dipole_e_Å": 0.19}]}, "structures": {"about": "Positions in Å of the reacting groups and the atoms that hold them, with the vacuum along +z. The slab is periodic in its plane, so two bonded atoms may be printed a cell apart. The minima and saddles are r²SCAN+rVV10's.", "the path's start": "Si11 8.89 7.69 14.38; C12 10.69 7.69 14.32; Si23 7.84 5.71 13.74; Si24 11.33 6.00 13.77; Si27 7.84 9.67 13.74; Si28 11.33 9.38 13.77; Si159 10.42 7.61 17.75; Si160 12.65 7.66 17.03; H161 12.96 8.89 16.25; H162 13.55 7.65 18.23; H163 13.00 6.47 16.21; H164 9.69 8.83 17.31; H165 9.71 6.41 17.23; H166 10.37 7.56 19.24", "the saddle": "Si11 8.88 7.70 14.60; C12 10.79 7.67 14.56; Si23 7.85 5.75 13.74; Si24 11.34 6.01 13.74; Si27 7.85 9.64 13.73; Si28 11.34 9.35 13.76; Si159 9.63 7.32 17.37; Si160 11.83 7.61 16.42; H161 12.18 9.04 16.63; H162 12.33 6.98 17.73; H163 12.96 6.96 15.61; H164 8.57 7.84 16.23; H165 9.22 5.89 17.36; H166 8.97 7.90 18.59", "the path's end": "Si11 8.82 7.69 14.83; C12 10.79 7.69 14.61; Si23 7.85 5.79 13.74; Si24 11.32 6.01 13.74; Si27 7.85 9.58 13.74; Si28 11.32 9.37 13.74; Si159 8.05 7.69 17.05; Si160 11.59 7.70 16.32; H161 11.16 8.88 17.11; H162 11.26 6.47 17.08; H163 13.07 7.76 16.15; H164 6.57 7.64 16.90; H165 8.49 6.51 17.83; H166 8.41 8.93 17.79"}, "run_times": ["relaxations with the learned potential PET-MAD and D3(BJ) (158 atoms): 36 s on 8 vCPUs (AMD EPYC).", "search for the step's paths with the learned potential PET-MAD and D3(BJ) (166 atoms): 2,759 s on 16 vCPUs (AMD EPYC).", "r²SCAN+rVV10 relaxation in our DFT code, with the learned potential PET-MAD choosing the steps, 5 runs (158 to 166 atoms): 102 to 188 s each on 16 vCPUs (AMD EPYC).", "r²SCAN+rVV10 single point in our DFT code, with a search for lower electronic states, 8 runs (158 to 166 atoms): 125 to 320 s each on 16 vCPUs (AMD EPYC, Intel Xeon).", "r²SCAN+rVV10 relaxation of a molecule in our DFT code, with the learned potential PET-MAD choosing the steps (8 atoms): 16 s on 8 vCPUs (AMD EPYC).", "r²SCAN+rVV10 single point of a molecule in our DFT code, with a search for lower electronic states (8 atoms): 25 s on 8 vCPUs (AMD EPYC).", "r²SCAN+rVV10 search for saddles and their ends in our DFT code, with the learned potential PET-MAD choosing the steps (166 atoms): 1,214 s on 16 vCPUs (AMD EPYC).", "rev-vdW-DF2 single point of a molecule in our DFT code, with a search for lower electronic states (8 atoms): 11 s on 8 vCPUs (AMD EPYC).", "RPBE single point of a molecule in our DFT code, with a search for lower electronic states (8 atoms): 6 s on 8 vCPUs (AMD EPYC).", "HSE06-D3(BJ) single point of a molecule in our DFT code, with a search for lower electronic states (8 atoms): 13 s on 8 vCPUs (AMD EPYC).", "ωB97M-V single point of a molecule in our DFT code, with a search for lower electronic states (8 atoms): 54 s on 8 vCPUs (AMD EPYC).", "rev-vdW-DF2 single point in our DFT code, with a search for lower electronic states (158 atoms): 68 s on 16 vCPUs (AMD EPYC).", "RPBE single point in our DFT code, with a search for lower electronic states (158 atoms): 51 s on 16 vCPUs (AMD EPYC).", "HSE06-D3(BJ) single point in our DFT code, with a search for lower electronic states (158 atoms): 23 s on one H200.", "ωB97M-V single point in our DFT code, with a search for lower electronic states (158 atoms): 81 s on one H200.", "rev-vdW-DF2 single points on 3 structures in our DFT code, with a search for lower electronic states (166 atoms): 282 s on 16 vCPUs (AMD EPYC).", "RPBE single points on 3 structures in our DFT code, with a search for lower electronic states (166 atoms): 255 s on 16 vCPUs (Intel Xeon).", "HSE06-D3(BJ) single points on 3 structures in our DFT code, with a search for lower electronic states (166 atoms): 60 s on one H200.", "ωB97M-V single points on 3 structures in our DFT code, with a search for lower electronic states (166 atoms): 290 s on one H200.", "r²SCAN+rVV10 force constants by finite differences in our DFT code, 4 runs (158 to 166 atoms): 374 to 2,174 s each on 16 vCPUs (AMD EPYC).", "r²SCAN+rVV10 force constants by finite differences in our DFT code (8 atoms): 80 s on 8 vCPUs (AMD EPYC).", "single points of a molecule or a capped cluster in HSE06-D3(BJ), ωB97M-V, r²SCAN+rVV10, in a triple-zeta basis, in our DFT code, 5 runs (8 to 29 atoms): 5 to 72 s each on 8 vCPUs (AMD EPYC, Intel Xeon).", "CCSD(T) of a molecule or a capped cluster in a triple-zeta basis, with MP2 in a quadruple-zeta one, in our DFT code, 4 runs (21 to 29 atoms): 107 to 680 s each on 32 vCPUs (AMD EPYC, Intel Xeon).", "CCSD(T) of a molecule or a capped cluster in a triple-zeta basis, with MP2 in a quadruple-zeta one, in our DFT code (8 atoms): 6 s on 8 vCPUs (AMD EPYC)."]}